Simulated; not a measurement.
{"formula": "Nb6CoRu5", "space_group": "C2/m", "property": "orbital make-up of the electronic states", "method": {"name": "r²SCAN, with Löwdin's projections of the states", "program": "our DFT code", "known_error": "In our tests on 61 crystals, our DFT code and VASP agreed within 0.05 eV on a centre and 1 point on a share nine times in ten, but another choice of orbitals often changes a share by 10 to 60% of itself, and typically moves a centre by 0.1 eV, or by 0.3 for an early metal's d and 0.7 for a metal's p."}, "notes": ["Our DFT code projects the states on free atoms' orbitals, made orthogonal by Löwdin's method, and our own script averages over energy, so counts and shares are approximate.", "A shell's centre is the mean energy of the middle 80% of its filled states, over all its element's atoms, and its marks are the means around their 10% and 90% points. Its count includes its share of the bonds, so a formally empty shell has one too.", "Energies are from the Fermi level, and states are counted down to −12 eV, or −17 for Nb 4d. A shell may have gaps between its marks, so its centre is a mean and needn't be a level. Weight in a distant band can pull a mark far out, and the centre too.", "Densities of states are of both spins, and are converged to about 5%, except beside narrow peaks and in dips. Those at the Fermi level are averaged over about 0.1 eV, so beside a steep edge they take in its tail.", "The rest of the states lies in shells that aren't named, such as most elements' outer s, or in no orbital, as between the atoms. Most metals' empty p shells aren't projected on, so their neighbours' counts and shares take in part of that weight.", "The remaining notes are on the crystal's structure and ground state.", "r²SCAN puts the magnetic metals Cr, Fe and Co too low in energy beside many of their compounds, so one that has been made can seem unstable, most of all where that element is among its competing phases.", "r²SCAN can give a metal moments that are too large, or that the real one lacks, and can choose the wrong order."], "caution": "The crystal's structure or ground state is in some doubt; see the notes after the results.", "structure": {"cell": {"a": 13.84, "b": 6.123, "c": 4.52, "beta": 102.67}, "sites": [["Nb", "4g", 0, 0.2478, 0], ["Nb", "8j", 0.1604, 0.251, 0.6878], ["Co", "2c", 0, 0, 0.5], ["Ru", "2d", 0, 0.5, 0.5], ["Ru", "4i", 0.1715, 0, 0.2027], ["Ru", "4i", 0.3242, 0, 0.7961]], "relaxed_in": "r²SCAN", "starting_structure": "a calculated one from the Alexandria database"}, "values": {"filled_shells": {"Nb 4d": {"electrons_per_atom": 4.1, "centre_eV": -2.98, "lower_mark_eV": -5.0, "upper_mark_eV": -0.6}, "Co 3d": {"electrons_per_atom": 7.7, "centre_eV": -2.74, "lower_mark_eV": -4.4, "upper_mark_eV": -1.3}, "Ru 4d": {"electrons_per_atom": 7.3, "centre_eV": -3.12, "lower_mark_eV": -4.8, "upper_mark_eV": -1.2}}, "states_at_the_fermi_level_per_eV_per_atom": 0.87, "mean_states_per_eV_per_atom_in_ranges_from_the_fermi_level": {"−1.5 to 0 eV": 0.68, "−0.3 to 0 eV": 0.86, "0 to 0.3 eV": 0.95, "0 to 1.5 eV": 1.12}, "shares_at_the_fermi_level_percent": {"Nb 4d": 55, "Ru 4d": 31, "Co 3d": 5, "the rest": 9}, "states_at_the_fermi_level_per_eV_per_atom_of_its_element": {"Nb 4d": 0.95, "Co 3d": 0.5, "Ru 4d": 0.65}}, "ground_state": {"method": "r²SCAN", "program": "our DFT code", "energy_above_hull_meV_per_atom": 59, "magnetic_order": "ferromagnetic", "kind_of_order_is_decided_in_this_method": false}, "notes_on_the_results": {"notes": ["Within 1.5 eV of the Fermi level the density of states, per eV and atom and averaged over about 0.1 eV, is highest (1.59) at the upper end of that range. Within 1.5 eV of the Fermi level it is lowest (0.47) at −0.65 eV.", "The remaining notes are on the crystal's structure and ground state.", "The magnetic order is undecided, since the lowest states are too close to rank with confidence."]}, "run_times": {"this_property": ["Our DFT code, r²SCAN single point with density of states (12 atoms, 392 k-points, 2,160-point k-mesh for the density of states, spin-polarised): 3.1 min on 16 vCPUs (AMD EPYC)."]}}